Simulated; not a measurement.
{"formula": "ScSb3Te6", "space_group": "R-3m", "property": "point defect", "of": {"defect": "F on Te's site", "site": ["Te", "9e", 0.5, 0, 0]}, "method": {"name": "r²SCAN+rVV10 supercell at one k-point, searched from several starting structures in PBEsol, corrected for its size, and set against HSE06's band edges, with the energies of the states that are stable or nearly so from a larger supercell of 120 atoms", "program": "VASP 6.6.1, with our DFT code for the band edges and the permittivity, and pydefect 0.10.1 for the correction", "known_error": "Twenty donors' levels were 0.15 eV from measured ones on average, but the seven deeper than 0.1 eV were 0.4 off and the worst 1.4; formation energies were 0.5 eV off for Schottky and Frenkel pairs, nearly all in halides, and a like calculation of neutral oxygen vacancies was 0.8 eV off; those tests had no larger supercell."}, "notes": ["F₂ is taken as no richer than at 1000 K and 1 bar, and all else is at 0 K.", "Only the nearest neighbours are listed, so longer bonds may be left out. An element's sites are numbered in the order in which the structure lists them.", "The remaining notes are on the crystal's structure and ground state.", "Without spin–orbit coupling, a narrow gap in r²SCAN+rVV10 of a compound of Sb, Te, Hg or Tl can be too wide as well as too narrow."], "values": {"host_band_gap_eV": 0.98, "stable_charges": [1, -1], "transition_levels": [{"charges": "+1/-1", "above_valence_band_eV": 0.63, "below_conduction_band_eV": 0.35}], "formation_energy_with_fermi_level_at_valence_band_top_eV": {"+1": 1.32, "-1": 2.58}, "formation_energy_with_fermi_level_in_mid_gap_eV": 1.81, "growth_for_these_energies": {"favours_the_defect": "most", "chemical_potentials_from_elements_at_0_K_eV": {"F": -4.61, "Te": -0.2}, "in_equilibrium_with": ["the phases into which the crystal would decompose, in its place", "solid Sc₂Te₃ from the Materials Project", "solid ScF₃ from the Materials Project", "solid Sb₈Te₉"]}}, "structure": {"cell": {"a": 8.486, "c": 31.159}, "sites": [["Sc", "6c", 0, 0, 0.3897], ["Sb", "18h", 0.166, 0.834, 0.9348], ["Te", "3a", 0, 0, 0], ["Te", "6c", 0, 0, 0.2133], ["Te", "9e", 0.5, 0, 0], ["Te", "18h", 0.1575, 0.8425, 0.5524]], "relaxed_in": "r²SCAN+rVV10", "starting_structure": "an ordered model of a disordered alloy, made by putting other elements into a structure from the Materials Project or the Crystallography Open Database and relaxing it with the learned potential PET-OMat"}, "ground_state": {"method": "r²SCAN+rVV10", "program": "our DFT code", "energy_above_hull_meV_per_atom": 8, "magnetic_order": "none"}, "notes_on_the_results": {"notes": ["Charges from +1 to −1 were calculated, in a supercell of 60 atoms whose images lie 11.5 Å apart. There, at one mean-value k-point, away from Γ, VASP relaxed 29 defect structures with PBEsol, and then, with r²SCAN+rVV10, the best at each charge that the defect held. A relaxation stops, often at its first step in the second functional, once it is predicted to gain under 4 meV more in the first or 8 meV in the second, and that gain is counted. One that runs out of steps may have up to 50 meV left. The size correction (after Kumagai and Oba) uses a static permittivity of 17 to 76 by axis. Each of three sites of Te had its own search through the charges. The numbers here are for the site Te3, on which the defect costs least in r²SCAN+rVV10, to within 0.05 eV, at a charge of −1. Of the four sites that Te has, only three were calculated.", "Aligned by the mean electrostatic potential, HSE06's valence-band top lies 0.12 eV below r²SCAN+rVV10's, and its conduction-band bottom 0.17 eV above r²SCAN+rVV10's, whose gap is 0.69 eV with the supercell's settings. These values leave out spin–orbit coupling, which narrows the ground state's gap by 0.08 eV. Unless it is said below, a deep level stays put while those edges move, so its depth changes by that edge's shift.", "With r²SCAN+rVV10, VASP also relaxed the states that are stable or nearly so in a larger supercell, of 120 atoms whose images lie 16.6 Å apart, and corrected them likewise. That changed their energies by +0.03 eV at +1 and +0.09 eV at −1. The results include those changes, while the structures and any other state's energy are the first cell's. Counting from the valence-band top, the first cell alone gave (+1/−1) at 0.60 eV.", "The level (+1/−1) takes more than one electron at once (negative U), and there the charge 0 lies 0.35 eV higher by a hydrogen-like estimate.", "At a charge of +1, it has 1 Sc at 1.91 Å and 4 Sb at 3.24 to 3.37 Å, where Te had 2 Sc at 3.01 Å and 4 Sb at 3.19 Å (of which 1 Sc is now 4.34 Å away), and lies 1.0 Å off the site. At a charge of −1, it has 1 Sc at 1.92 Å and 3 Sb at 2.92 to 3.35 Å, where Te had 2 Sc at 3.01 Å and 4 Sb at 3.19 Å (of which 1 Sc is now 4.38 Å away and 1 Sb is now 3.53 Å away), and lies 1.2 Å off the site, and one Sb atom has moved 0.8 Å towards the defect's site.", "These energies put the crystal 8 meV per atom above its competing phases of other formulas, which is within the functional's error, so it is taken as level with them, which narrows the chemical potentials' range or fixes them.", "The levels on the other sites are only for information, and are from r²SCAN+rVV10's energies in the first supercell, counted from HSE06's valence-band top. On Te2 it costs 0.51 eV more in mid-gap, and has (+1/0) shallow, under 0.01 eV from the conduction-band bottom by a hydrogen-like model. On Te1 it costs 0.50 eV more in mid-gap, and has (+1/−1) at 0.66 eV."]}, "run_times": {"this_property": ["Our DFT code, r²SCAN single point (20 atoms, 16 k-points): 10 s on 4 vCPUs (AMD EPYC).", "Our DFT code, r²SCAN single point (20 atoms, 108 k-points): 12 s on 16 vCPUs (AMD EPYC).", "Our DFT code, r²SCAN single point with band energies, 2 runs (20 atoms, 49 k-points): 12 s (bands at 19 k-points) and 15 s (bands at 39 k-points) on 16 vCPUs (AMD EPYC).", "Our DFT code, r²SCAN single point with band energies (20 atoms, 36 k-points, bands at 4 k-points): 14 s on 4 vCPUs (AMD EPYC).", "Our DFT code, HSE06 single point with band energies (20 atoms, 25 k-points, bands at 4 k-points): 2.4 min on 32 vCPUs (AMD EPYC).", "Our DFT code, r²SCAN DFPT Γ-point phonons, permittivity and Born charges with their ground state (20 atoms, 49 k-points, 196-point k-mesh for the density and further k-points of its own for the field's response): 9.3 min on 16 vCPUs (AMD EPYC).", "pydefect, finite-size charge corrections, 28 runs: 2 to 3 s each on 4 vCPUs (AMD EPYC), summing to 65 s.", "Its runs, timed or not, include those on the perfect crystal, and any on an element, but not those behind its hull of competing phases."]}}